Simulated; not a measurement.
{"formula": "PuBe4H12", "space_group": "Im-3", "property": "effective masses", "method": {"name": "r²SCAN without spin–orbit coupling or phonons, as the bare bands' conductivity masses, averaged over each edge's carriers at 300 K", "program": "The DFT code and BoltzTraP2 26.3.1"}, "notes": ["The distance to the next band is the least at one k-point, among the states within 0.1 eV of the edge.", "Spin–orbit coupling splits a degenerate valence top, and in our tests on nine cubic crystals made the holes' density-of-states mass 1.8 times lighter.", "The moments are held in their order, which a real crystal may have lost at 300 K. Another order, even of nearly the same energy, can halve or double a heavy mass.", "In reality an actinide's 5f bands are much changed by spin–orbit coupling and by correlation, which are left out, so the figures for any edge that is made of them are only a rough guide.", "The remaining notes are on the crystal's structure and ground state.", "A partly filled 5f shell has several states in r²SCAN, and a calculation can end in one that is up to 0.1 eV per atom above the lowest, with another gap and another ranking of the magnetic orders.", "r²SCAN puts the filled 5f levels of plutonium too high and the empty ones too low, so the real gap may be much wider than r²SCAN's.", "With spin–orbit coupling a gap in r²SCAN is usually too narrow, so it needn't be nearer the real one than the gap without.", "r²SCAN can choose the wrong magnetic order, or give one to a crystal that really has none."], "caution": "Some of these results are doubtful; see the notes after them.", "structure": {"cell": {"a": 6.323}, "sites": [["Pu", "2a", 0, 0, 0], ["Be", "8c", 0.25, 0.25, 0.25], ["H", "24g", 0, 0.2018, 0.2694]], "relaxed_in": "r²SCAN", "starting_structure": "a calculated one from the Alexandria database"}, "values": {"electron_mass_mₑ": 2.1, "electron_density_of_states_mass_mₑ": 4.5, "effective_density_of_conduction_states_at_300_K_per_cm3": 2.4e+20, "distance_to_the_next_conduction_band_of_its_spin_eV": 0.12, "hole_mass_mₑ": 12, "hole_density_of_states_mass_mₑ": 11, "effective_density_of_valence_states_at_300_K_per_cm3": 9.4e+20, "distance_to_the_next_valence_band_of_its_spin_eV": 0.0}, "ground_state": {"method": "r²SCAN", "program": "dft", "energy_above_hull_meV_per_atom": 62, "magnetic_order": "antiferromagnetic"}, "notes_on_the_results": {"notes": ["Three bands of one spin meet at the valence top, to within 5 meV.", "The magnetic cell is twice as large as the crystal's primitive cell. That folds the bands, so the next band can be the same one, brought from another wavevector.", "The remaining notes are on the crystal's structure and ground state.", "The ground state's moments on plutonium are the spins alone, without the orbital moments that spin–orbit coupling brings. The real moments on plutonium, and their order, may be quite different, or they may vanish."], "on_the_method": {"known_error": "We have no test on magnets or on bands as narrow as its holes', whose masses depend strongly on the functional, and whose real carriers often hop as small polarons."}}, "run_times": {"this_property": ["r²SCAN single point with band energies, 5 runs (34 atoms, 6×6×6 k-mesh, spin-polarised): from 12 s (bands at 22 k-points) to 66 s (bands at 320 k-points) on 16 vCPUs (Intel Xeon), summing to 2.9 min.", "BoltzTraP2, band interpolation and Boltzmann transport (34 atoms, 20 bands, 256 irreducible k-points): 8 s on 4 vCPUs (Intel Xeon).", "Together these used 46 vCPU-minutes."]}}